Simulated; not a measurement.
{"formula": "LaIn2AlSe6", "space_group": "C2/c", "property": "refractive index and optical absorption", "method": {"name": "r²SCAN+rVV10 by independent particles, moved to HSE06's gap, without excitons, local fields, phonons or spin–orbit coupling", "program": "dft", "known_error": "In our tests on 54 crystals with direct gaps over 1.2 eV, it missed the refractive index measured below the gap by 3% on average, while Abbe numbers were about a quarter too high, and absorption near the edge was often only half the measured."}, "notes": ["r²SCAN+rVV10 misplaces the f levels of La, so the transitions from or to them are unreliable.", "The onsets share the error of HSE06's gap. In our tests on 150 semiconductors to which it gave 1 to 4 eV, HSE06 missed the measured gap by 0.3 eV on average, and was up to about 1 eV too narrow in ionic ones.", "The remaining notes are on the crystal's structure and ground state.", "The gap in r²SCAN+rVV10 is typically 20 to 30% too narrow, by our tests."], "caution": "Some of these results are doubtful; see the notes after them.", "values": {"refractive_index_at_long_wavelengths": 2.62, "electronic_permittivity": 6.86, "refractive_index_at_589_nm": 2.95, "refractive_index_at_589_nm_by_polarisation": {"at 22° from c": 2.89, "along b": 2.91, "at 46° from a": 3.06}, "birefringence_at_long_wavelengths": 0.06, "birefringence_at_589_nm": 0.169, "abbe_number": null, "onset_of_direct_absorption_at_1_per_μm_eV": 2.26, "onset_above_band_gap_eV": 0.1, "onset_of_direct_absorption_at_10_per_μm_eV": 2.64, "direct_absorption_at_589_nm_per_μm": 0, "efficiency_of_an_ideal_solar_cell_0.5_μm_thick_by_direct_absorption_percent": 16.8}, "structure": {"cell": {"a": 13.681, "b": 11.774, "c": 7.642, "beta": 113.08}, "sites": [["La", "4e", 0, 0.1601, 0.25], ["In", "8f", 0.1767, 0.4403, 0.1927], ["Al", "4e", 0, 0.8214, 0.25], ["Se", "8f", 0.1117, 0.0554, 0.6519], ["Se", "8f", 0.132, 0.2425, 0.0378], ["Se", "8f", 0.1358, 0.3825, 0.4835]], "relaxed_in": "r²SCAN+rVV10", "starting_structure": "a calculated one from the Alexandria database"}, "ground_state": {"method": "r²SCAN+rVV10", "program": "dft", "energy_above_hull_meV_per_atom": 103, "magnetic_order": "none"}, "notes_on_the_results": {"notes": ["Every transition is moved up by 0.46 eV, which makes the least direct gap 2.20 eV, as in HSE06. The band gap in HSE06 is 2.16 eV, and without phonons nothing is absorbed between the two.", "The transition across r²SCAN+rVV10's least direct gap, at Γ, is allowed: its Kane energy 2|p|²/m is 1.97 eV, as a mean over polarisations.", "Some polarisation reaches 1 per μm at 2.21 eV, and at 2.49 eV all of them do, a spread of 0.28 eV. The first polarisation lies nearly perpendicular to the bc plane and the last along b, 90° apart.", "Up to 9 eV, the mean ε₂, smoothed by 0.1 eV, has a peak of 9.3 at 5.6 eV.", "The mean index rises by 0.3671 from 656 to 486 nm, for an Abbe number of 5.3, which doesn't count, since the crystal absorbs at or near those wavelengths.", "Sunlight (AM1.5G) offers 11.3 mA/cm² above the band gap of 2.16 eV, of which a film 500 nm thick on a mirror, with no reflection at its front, absorbs 9.8. With only the radiative loss of a perfect absorber with that gap, a film's efficiency would be 16.8%.", "Spin–orbit coupling, which is left out, narrows the band gap by 0.06 eV, and may move the onsets by as much."]}, "run_times": {"this_property": ["HSE06 single point with band energies (20 atoms, 18 k-points, bands at 5 k-points): 51 s on 32 vCPUs (Intel Xeon).", "r²SCAN+rVV10 single point with independent-particle optics (20 atoms, 32 k-points, 16-point k-mesh for the optics, 261 bands, k·p interpolation between the k-points): 40 s on 16 vCPUs (AMD EPYC).", "r²SCAN+rVV10 single point with independent-particle optics (20 atoms, 32 k-points, 1 k-point for the optics, 61 empty bands): 19 s on 16 vCPUs (AMD EPYC).", "Together these used 43 vCPU-minutes."]}}